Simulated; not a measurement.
{"formula": "CdZnO2", "space_group": "Cmc2_1", "property": "band gap under pressure", "method": {"name": "r²SCAN, from cells of slightly less and more volume with the shape and atoms relaxed, at 0 K", "program": "dft", "known_error": "In our tests of r²SCAN on nine mostly stiff crystals without moments, the gap's dE/d ln V was on average 1.0 eV from the measured one and its dE/dP 7 meV per GPa, though a soft crystal's error per GPa can be many times that."}, "notes": ["The remaining notes are on the crystal's structure and ground state.", "The gap of an oxide of Zn, Cd, In or tetravalent Sn in r²SCAN is often half the real one."], "caution": "The crystal's structure or ground state is in some doubt; see the notes after the results.", "values": {"gap_slope_with_pressure_meV_per_GPa": 9.9, "gap_slope_with_log_volume_eV": -1.31, "least_direct_gap_slope_with_log_volume_eV": -1.51, "hydrostatic_bulk_modulus_GPa": 133}, "structure": {"cell": {"a": 3.14, "b": 12.606, "c": 5.212}, "sites": [["Cd", "4a", 0, 0.0574, 0], ["Zn", "4a", 0, 0.3102, 0.0105], ["O", "4a", 0, 0.1972, 0.7433], ["O", "4a", 0, 0.4431, 0.8145]], "relaxed_in": "r²SCAN", "starting_structure": "a calculated one from the Alexandria database"}, "ground_state": {"method": "r²SCAN", "program": "dft", "energy_above_hull_meV_per_atom": 70, "band_gap_eV": 0.35, "magnetic_order": "none"}, "notes_on_the_results": {"notes": ["With 1% less and more volume (steps of 0.01 in ln V), and the shape and atoms relaxed, the pressure changes by +1.35 and −1.30 GPa, which is a bulk modulus of 133 GPa. Each 1% of volume changes a by 0.34%, b by 0.53% and c by 0.13%.", "The r²SCAN gap changes by +13 meV when squeezed and by −13 meV when stretched, so dE/d ln V is −1.31 eV and dE/dP is 9.9 meV per GPa.", "The least direct gap changes by +15 meV when squeezed and by −15 meV when stretched, so its dE/d ln V is −1.51 eV and its dE/dP is 11.4 meV per GPa.", "The remaining notes are on the crystal's structure and ground state.", "Another structure of this formula, one from Alexandria in space group Pna2_1, lies 29 meV per atom below the crystal."]}, "run_times": {"this_property": ["r²SCAN relaxation in a fixed cell, 6 runs (8 atoms, 360 k-points): from 7 s (2 steps) to 13 s (4 steps) on 16 vCPUs, summing to 58 s.", "r²SCAN single point with band energies, 3 runs (8 atoms, 240 k-points, bands at 63 k-points): 22 to 23 s each on 4 vCPUs (Intel Xeon), summing to 68 s.", "Together these used 20 vCPU-minutes."]}}